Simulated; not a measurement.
{"material": "amorphous Si₄O₅N₂", "defect": "Mo in place of Si", "method": "These results are calculated by density functional theory, in the hybrid HSE06 unless a key names another functional. The film is modelled by 6 periodic cells, with no surface, which were chosen from 32 for a low energy, a wide gap and few dangling bonds. First learned NEP potentials quenched them from the melt at about 4 K/ps and a chosen density, with springs against gas molecules, and the learned PET-MAD-S 1.6 annealed those. r²SCAN then aged each by keeping whichever of over 100 local disturbances lowered it, and r²SCAN+rVV10 relaxed it to zero stress. Plain r²SCAN then relaxed its atoms once more. Each site is a random Si atom of a cell. The film only relaxes about the defect, and isn't melted or annealed with it, so an impurity that was there during growth may be bonded otherwise. Our plane-wave PAW DFT code relaxed each charge at fixed volume and spin, first in r²SCAN (500 eV) from distorted starts and from the neighbouring charges' structures, and then in HSE06 (450 eV) from the best of those, at the k-point (¼, ¼, ¼), with Γ too for the band edges. Spin–orbit coupling and zero-point motion are left out. Charged cells have Kumagai and Oba's correction, and vertical levels that of Gake et al., both in our own code, with the film's dielectric constants from perturbation theory in r²SCAN, at Γ in one to three of its cells.", "known_error": "In our tests, mostly on vacancies, H and main-group guests in oxides and nitrides, a site's thermodynamic level in HSE06 moved by 0.05 eV in VASP at the same structures (root mean square), by 0.2 in a cell four times as large, and by 0.2 with 60% more starts, which moved a mean of six sites by 0.1. Most hardly moved, and a few by 1 eV or more. Those starts moved HSE06's vertical levels by 0.4 eV, and formation energies in both HSE06 and r²SCAN by 0.2, apart from two sites in Si₃N₄. Where we compared them, HSE06's gaps of such cells lay from about 1.5 eV under measured ones (SiO₂ and AlN) to about 1 over (Nb₂O₅), so whether a level near an edge is in a real film's gap isn't settled.", "check_against_measurements": "We found no measured level of an identified defect in an amorphous nitride. In HSE06, eleven vertical levels in amorphous oxides were 0.9 eV from measured absorption, photoemission and detrapping energies (root mean square), which misses our bar of 0.6, though an absorption also has the attraction that these leave out. The error in a change was 1.2 eV, against 2.1 for predicting none. HSE06's thermodynamic levels in two silicate glasses failed against redox potentials in melts: under 80% of pairs were in order, and changes were worse than predicting none. A melt compensates each charge and these cells don't, and the errors follow the defect's charge, by about 1 eV for each unit.", "warnings": ["Some of these results are doubtful; see the notes after them."], "definitions": "A level is the Fermi level at which two relaxed charges are equal in energy, whatever barrier lies between them. A vertical level keeps the atoms of its first charge, and has no attraction between electron and hole. Each method's edges are its own highest filled and lowest empty levels of the same cell with nothing added. They can be tail states, and they and the film's own traps can lie on the miscoordinated atoms that a fast quench leaves. U is the level at which a charge gains an electron less that at which it loses one. It is given only at sites where every carrier is on or beside the defect, and the spin on the Mo changes in both steps with no bond between anions made or broken, so its mean needn't be the difference of the mean levels. A carrier counts as spread if under about half of it lies in a sphere of 15 atoms' volume. So small a cell can't hold a shallow, hydrogen-like state. A state with no unpaired electron is spin-restricted. Each method has its own state of each charge, which is the lowest that it found, except that one with a spread carrier has to be 0.7 eV lower to count, and one with a carrier trapped elsewhere 0.5 eV. Charges that weren't tried can be lower, as the film itself can trap further carriers. A bond is any contact within 0.45 Å of the covalent radii's sum that no third atom bridges at over 80°. Formation energies have the Fermi level at the method's own valence edge, and exchange atoms with bcc Mo and Si. They leave out what the glass itself gained, where undoing the defect shows a gain. If the Mo held all the change, its formal valence would be the charge plus 4. An atom's spin or share is that in its Voronoi cell.", "charges_tried": ["+2", "+1", "0", "−1"], "site": "2 of 6", "place_angstrom": [0.61, 8.67, 1.5], "bonds_of_the_Si_that_was_there_in_r2scan": "O at 1.62, N at 1.68, N at 1.73, N at 1.79 Å", "the_host_cells_atoms_by_number_of_bonds_in_r2scan": {"N": {"3": 20}, "O": {"2": 50}, "Si": {"4": 40}}, "structure_before_relaxing_made_from_the_r2scan_host": {"lattice_angstrom": [[11.634, -0.256, 0.171], [-0.246, 10.845, -0.217], [0.17, -0.221, 11.274]], "positions_angstrom": {"N1": [8.32, 10.47, 7.7], "N2": [6.98, 2.44, 10.48], "N3": [9.08, 9.71, 2.35], "N4": [3.96, 1.21, 9.97], "N5": [8.33, 8.08, 0.65], "N6": [2.62, 1.89, 1.25], "N7": [1.81, 10.09, 5.14], "N8": [1.41, 1.36, 3.61], "N9": [5.89, -0.08, 9.21], "N10": [10.74, 10.32, 4.77], "N11": [5.42, 3.19, 5.36], "N12": [10.48, 3.26, 8.0], "N13": [1.07, 9.55, 2.85], "N14": [8.21, -0.28, 4.99], "N15": [11.22, 9.08, 0.45], "N16": [10.86, 7.43, 2.22], "N17": [5.6, 4.95, 9.58], "N18": [10.18, 1.37, 3.58], "N19": [5.34, 3.08, 8.09], "N20": [-0.11, 7.8, 4.72], "O21": [5.24, 10.31, 4.9], "O22": [11.15, 0.43, 7.83], "O23": [4.52, 2.61, 2.85], "O24": [7.87, 3.74, 8.15], "O25": [1.38, 0.36, 10.49], "O26": [5.9, 7.86, 4.61], "O27": [11.75, 2.07, 5.91], "O28": [9.12, 4.36, 5.88], "O29": [1.71, 5.86, 5.17], "O30": [5.25, 1.02, 0.85], "O31": [6.88, 5.55, 5.53], "O32": [10.81, 0.75, 0.96], "O33": [8.95, 2.41, 1.3], "O34": [11.31, 6.09, 7.1], "O35": [4.63, 5.37, 6.89], "O36": [10.32, 8.5, 7.99], "O37": [0.43, 4.8, 9.52], "O38": [9.09, 1.88, 6.39], "O39": [10.16, 10.27, 9.82], "O40": [7.41, 8.49, 9.22], "O41": [11.44, 5.17, 3.67], "O42": [3.54, 6.33, 0.11], "O43": [1.93, 2.99, 10.53], "O44": [6.6, 1.35, 3.65], "O45": [4.68, 5.6, 4.21], "O46": [3.8, 8.44, 5.98], "O47": [1.3, 2.67, 8.06], "O48": [5.39, 4.92, 1.01], "O49": [9.62, 3.59, 10.44], "O50": [6.78, 3.88, 3.09], "O51": [9.83, 5.87, 9.06], "O52": [6.67, 6.44, 2.63], "O53": [2.02, 3.88, 3.31], "O54": [6.73, 1.18, 6.71], "O55": [2.93, 9.96, 7.92], "O56": [6.09, 7.11, 11.06], "O57": [4.26, 7.54, 2.4], "O58": [2.06, 6.27, 2.49], "O59": [3.76, 0.11, 2.95], "O60": [8.78, 6.82, 6.79], "O61": [7.9, 4.72, 0.89], "O62": [6.95, 9.66, 11.48], "O63": [6.14, 9.01, 7.02], "O64": [4.24, 1.04, 7.07], "O65": [9.13, 6.36, 4.19], "O66": [6.45, 9.67, 2.68], "O67": [0.09, 3.08, 1.82], "O68": [2.95, 4.62, 8.71], "O69": [2.01, 8.18, 0.84], "O70": [1.51, 8.06, 6.86], "Si71": [2.51, 9.27, 6.49], "Si72": [5.29, 8.89, 5.67], "Si73": [1.54, 2.6, 2.43], "Si74": [11.56, 1.11, 4.63], "Si75": [6.72, -0.16, 4.16], "Si76": [0.34, 9.4, 4.43], "Si77": [10.49, 4.37, 9.31], "Si78": [3.0, 7.06, 1.46], "Si79": [7.26, 8.17, 10.78], "Si80": [9.61, -0.23, 3.99], "Si81": [10.37, 1.9, 1.97], "Si82": [0.77, 6.97, 5.93], "Si83": [4.51, 4.57, 8.3], "Si84": [8.27, 3.31, 0.14], "Si85": [5.83, 2.75, 3.75], "Si86": [5.39, 4.93, 5.53], "Si87": [6.72, 4.99, 1.93], "Si88": [8.46, 5.8, 5.57], "Si89": [2.5, 1.51, 10.84], "Si90": [2.34, -0.09, 3.72], "Si91": [1.65, 3.8, 9.18], "Si92": [5.25, 5.72, 11.05], "Si93": [8.2, 0.55, 6.51], "Si94": [1.43, 5.33, 3.64], "Si95": [11.58, -0.48, 11.16], "Si96": [4.25, 0.28, 8.54], "Si97": [6.59, 3.53, 9.15], "Si98": [11.54, 2.0, 7.51], "Si99": [5.68, 1.1, 10.53], "Si100": [7.59, 9.44, 1.58], "Si101": [9.94, 10.1, 8.23], "Si102": [10.06, 6.89, 7.78], "Si103": [6.86, 9.72, 8.29], "Si104": [9.06, 3.33, 7.1], "Si105": [5.33, 6.9, 3.45], "Si106": [5.42, 2.12, 6.72], "Si107": [4.08, 1.36, 1.93], "Si108": [10.67, 6.61, 3.7], "Si109": [9.84, 8.48, 1.32], "Mo110": [0.61, 8.67, 1.5]}}, "gap_in_hse06_ev": 5.33, "gap_in_r2scan_ev": 4.35, "levels": [{"charges": "+2/+1", "above_valence_edge_in_hse06_ev": 0.1, "below_conduction_edge_in_hse06_ev": 5.23, "above_valence_edge_in_r2scan_ev": -0.32}, {"charges": "+1/0", "above_valence_edge_in_hse06_ev": 2.12, "below_conduction_edge_in_hse06_ev": 3.21, "above_valence_edge_in_r2scan_ev": 1.59}, {"charges": "0/−1", "above_valence_edge_in_hse06_ev": 3.7, "below_conduction_edge_in_hse06_ev": 1.62, "above_valence_edge_in_r2scan_ev": 3.11}], "vertical_levels": [{"from_charge": "+2", "to_charge": "+1", "above_valence_edge_in_hse06_ev": 1.11, "below_conduction_edge_in_hse06_ev": 4.22}, {"from_charge": "+1", "to_charge": "+2", "above_valence_edge_in_hse06_ev": -0.86, "below_conduction_edge_in_hse06_ev": 6.19, "notes_on_hse06": ["Here it lies within the valence band."]}, {"from_charge": "+1", "to_charge": "0", "above_valence_edge_in_hse06_ev": 3.23, "below_conduction_edge_in_hse06_ev": 2.1}, {"from_charge": "0", "to_charge": "+1", "above_valence_edge_in_hse06_ev": 0.94, "below_conduction_edge_in_hse06_ev": 4.39}, {"from_charge": "0", "to_charge": "−1", "above_valence_edge_in_hse06_ev": 4.96, "below_conduction_edge_in_hse06_ev": 0.37}, {"from_charge": "−1", "to_charge": "0", "above_valence_edge_in_hse06_ev": 2.57, "below_conduction_edge_in_hse06_ev": 2.76}], "u_by_charge_in_hse06_ev": {"+1": 2.02, "0": 1.58}, "states_in_hse06": [{"charge": "+2", "unpaired_electrons": 0, "lowest_of_the_charges_tried_at_fermi_levels": "below 0.10 eV", "formation_energy_in_r2scan_ev": 2.55, "correction_included_in_hse06_ev": 1.73, "bonds_of_the_added_Mo": "N at 1.78, O at 1.82, N at 1.85, N at 1.92, O at 2.41 Å", "unpaired_electrons_tried_in_either_method": [0, 2], "starts": {"HSE06": 1, "r²SCAN": 14}, "largest_force_ev_per_angstrom": 0.03, "relaxed_positions_of_atoms_that_moved_over_0.15_angstrom": {"O29": [1.71, 5.97, 5.03], "O53": [2.04, 4.08, 3.07], "O58": [1.82, 6.58, 2.33], "O69": [2.4, 8.37, 0.81], "Si78": [3.16, 7.05, 1.45], "Si90": [2.35, 0.07, 3.77], "Si94": [1.37, 5.46, 3.52], "Mo110": [0.7, 8.53, 1.46]}}, {"charge": "+1", "unpaired_electrons": 1, "carriers": "on or beside the defect", "lowest_of_the_charges_tried_at_fermi_levels": "above 0.10 eV and below 2.12 eV", "formation_energy_in_r2scan_ev": 2.23, "correction_included_in_hse06_ev": 0.51, "bonds_of_the_added_Mo": "N at 1.79, O at 1.90, N at 1.94, N at 1.99, O at 2.28 Å", "atoms_with_most_spin": [{"atom": "Mo110", "spin": 0.82}], "unpaired_electrons_tried_in_either_method": [1], "starts": {"HSE06": 1, "r²SCAN": 7}, "largest_force_ev_per_angstrom": 0.027, "relaxed_positions_of_atoms_that_moved_over_0.15_angstrom": {"N8": [1.4, 1.52, 3.61], "N13": [1.04, 9.7, 2.84], "N16": [10.64, 7.41, 2.24], "O25": [1.46, 0.23, 10.5], "O29": [1.71, 6.01, 5.01], "O32": [10.99, 0.69, 1.02], "O33": [9.0, 2.27, 1.17], "O42": [3.56, 6.14, 0.15], "O43": [1.82, 2.87, 10.5], "O53": [2.03, 4.12, 3.04], "O58": [1.83, 6.61, 2.3], "O61": [8.0, 4.63, 0.97], "O69": [2.43, 8.36, 0.68], "Si78": [3.15, 7.09, 1.37], "Si90": [2.33, 0.09, 3.78], "Si94": [1.36, 5.5, 3.49], "Mo110": [0.75, 8.48, 1.56]}}, {"charge": "0", "unpaired_electrons": 2, "carriers": "on or beside the defect", "lowest_of_the_charges_tried_at_fermi_levels": "above 2.12 eV and below 3.70 eV", "formation_energy_in_r2scan_ev": 3.82, "bonds_of_the_added_Mo": "N at 1.88, O at 1.89, N at 1.96, N at 2.08 Å", "atoms_with_most_spin": [{"atom": "Mo110", "spin": 1.59}], "unpaired_electrons_tried_in_either_method": [0, 2], "starts": {"HSE06": 1, "r²SCAN": 12}, "largest_force_ev_per_angstrom": 0.022, "relaxed_positions_of_atoms_that_moved_over_0.15_angstrom": {"N15": [11.03, 9.01, 0.28], "N16": [10.67, 7.47, 2.22], "O32": [10.99, 0.71, 1.03], "O33": [8.99, 2.26, 1.19], "O39": [10.13, 10.46, 9.8], "O42": [3.58, 6.06, 0.21], "O43": [1.83, 2.88, 10.49], "O48": [5.58, 4.9, 1.01], "O52": [6.81, 6.38, 2.72], "O53": [2.03, 4.03, 3.16], "O57": [4.43, 7.42, 2.42], "O58": [2.03, 6.49, 2.45], "O61": [8.06, 4.63, 0.98], "O69": [2.53, 8.28, 0.69], "Si78": [3.19, 7.02, 1.45], "Si87": [6.86, 4.94, 1.98], "Si94": [1.41, 5.46, 3.56], "Si105": [5.46, 6.83, 3.51], "Mo110": [0.78, 8.6, 1.32]}}, {"charge": "−1", "unpaired_electrons": 3, "carriers": "on or beside the defect", "lowest_of_the_charges_tried_at_fermi_levels": "above 3.70 eV", "formation_energy_in_r2scan_ev": 6.93, "correction_included_in_hse06_ev": 0.22, "bonds_of_the_added_Mo": "N at 1.99, N at 2.03, O at 2.05, N at 2.14, O at 2.44 Å", "atoms_with_most_spin": [{"atom": "Mo110", "spin": 2.39}, {"atom": "O69", "spin": 0.14, "from_the_added_atom_angstrom": 2.1, "bonds": "Si at 1.57, Mo at 2.05 Å"}], "unpaired_electrons_tried_in_either_method": [1, 3], "starts": {"HSE06": 1, "r²SCAN": 14}, "largest_force_ev_per_angstrom": 0.033, "relaxed_positions_of_atoms_that_moved_over_0.15_angstrom": {"N3": [9.0, 9.88, 2.22], "N5": [8.15, 8.14, 0.66], "N15": [10.99, 8.94, 0.22], "N16": [10.49, 7.44, 2.25], "O25": [1.44, 0.19, 10.49], "O29": [1.69, 5.97, 5.05], "O31": [6.88, 5.51, 5.73], "O32": [11.04, 0.69, 1.03], "O33": [9.01, 2.23, 1.16], "O39": [10.15, 10.49, 9.79], "O41": [11.42, 5.3, 3.57], "O42": [3.58, 6.16, 0.22], "O43": [1.79, 2.81, 10.47], "O48": [5.58, 4.94, 1.02], "O52": [6.83, 6.37, 2.75], "O53": [2.02, 4.1, 3.08], "O56": [5.97, 7.15, 10.98], "O57": [4.47, 7.43, 2.46], "O58": [2.01, 6.61, 2.4], "O61": [8.05, 4.6, 0.99], "O62": [6.81, 9.73, 11.45], "O65": [9.08, 6.34, 4.34], "O68": [2.99, 4.52, 8.82], "O69": [2.7, 8.55, 0.77], "Si78": [3.23, 7.22, 1.43], "Si87": [6.86, 4.95, 1.99], "Si94": [1.41, 5.53, 3.48], "Si105": [5.49, 6.83, 3.53], "Si108": [10.54, 6.69, 3.71], "Mo110": [0.73, 8.38, 1.31]}}], "notes_on_the_results": {"warnings": ["HSE06 often shares a hole between two O in silica, as at five of our six sites of Al there, where spin resonance finds it on one."]}}